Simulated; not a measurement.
{"formula": "Fe7Ir", "space_group": "Im-3m", "property": "magnetic moments under pressure", "method": {"name": "r²SCAN, from cells of slightly less and more volume with the shape and atoms relaxed, at 0 K", "program": "dft", "known_error": "In our tests of r²SCAN on three strongly magnetic metals, the net moment's fall with pressure was within 12% of the measured one in two of them, but three times too small in YFe₂, and in 29 crystals whose d ln m/d ln V was 1 or more, another meta-GGA found no magnetic order in half, and typically differed by a factor of two in the rest."}, "notes": ["The values leave out spin–orbit coupling.", "The remaining notes are on the crystal's structure and ground state.", "The magnetic orders were compared without spin–orbit coupling, which is strong on Ir, and can change which is lowest.", "r²SCAN can give a metal moments that are too large, or that the real one lacks, and can choose the wrong order."], "caution": "Some of these results are doubtful; see the notes after them.", "structure": {"cell": {"a": 5.806}, "sites": [["Fe", "6b", 0, 0.5, 0.5], ["Fe", "8c", 0.25, 0.25, 0.25], ["Ir", "2a", 0, 0, 0]], "relaxed_in": "r²SCAN", "starting_structure": "a calculated one, made by putting other elements into a structure from the Materials Project or the Crystallography Open Database and relaxing it with the learned potential PET-OMat"}, "values": {"log_moment_slope_with_log_volume": 0.57, "hydrostatic_bulk_modulus_GPa": 193}, "ground_state": {"method": "r²SCAN", "program": "dft", "energy_above_hull_meV_per_atom": 0, "magnetic_order": "ferromagnetic"}, "notes_on_the_results": {"notes": ["With 2% less and more volume (steps of 0.02 in ln V), and the shape and atoms relaxed, in the same magnetic order, the pressure changes by +3.99 and −3.73 GPa, which is a bulk modulus of 193 GPa.", "The integral of the spin density's size, which is 2.76 μB per atom, changes by −1.21% when squeezed and by +1.06% when stretched, so d ln m/d ln V is 0.57. The net moment changes by −0.200 and +0.167 μB per formula unit.", "Its elastic constants didn't settle whether the structure is mechanically stable, and these results are for it with its symmetry kept."]}, "run_times": {"this_property": ["r²SCAN relaxation in a fixed cell, 3 runs (8 atoms, 10×10×10 k-mesh, spin-polarised, 1 step): 9 to 12 s each on 16 vCPUs (AMD EPYC), summing to 31 s."]}}